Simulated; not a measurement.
{"formula": "Hf2Ni9Cu", "space_group": "P4/mmm", "property": "electric field gradients and quadrupole couplings", "method": {"name": "r²SCAN", "program": "our DFT code", "known_error": "In our tests on 74 crystals, none a known magnet or with a U, 83 quadrupole couplings lay typically 10% from the measured ones, but small ones can be far off, and in four salts with nearly degenerate d orbitals Fe's Mössbauer splittings were mostly 1.6 to 3 times too large."}, "notes": ["The gradients are for atoms at rest. Vzz is the tensor's principal value of largest size. A coupling is the size of eQVzz/h, for the isotope's tabulated quadrupole moment Q (Stone, IAEA, INDC(NDS)-0833, 2021). A site's number counts its element's sites in the structure's order.", "Spin–orbit coupling is left out, which can move the gradients at and beside Hf. In our tests it moved some heavy elements' by next to nothing, and Bi's in Bi₂Se₃ by over half.", "The gradient at Ni1, Ni2, Ni3 and Ni4 is less sure than the known error says. In our repeats of gradients over 0.3 × 10²¹ V/m² that passed our other checks, our DFT code's and VASP's sizes differed by over a quarter at 17 of 48 sites of Ni and 12 of 44 of Ir, against 4% of all others.", "The gradients are those of the magnetic state, whose order, uneven filling of the orbitals or slight distortion can give a site a gradient or an asymmetry that the structure's symmetry forbids. Where it makes a site's atoms differ, the largest is given. An NQR line leaves out the hyperfine field of that order, which would split it.", "The remaining notes are on the crystal's structure and ground state.", "r²SCAN can give a metal moments that are too large, or that the real one lacks, and can choose the wrong order."], "caution": "Some of these results are doubtful; see the notes after them.", "values": {"sites": {"Hf": {"Vzz_1e21_V_per_m2": null}, "Ni1": {"Vzz_1e21_V_per_m2": 1.98, "asymmetry": 0.0, "isotope": "61Ni", "quadrupole_coupling_size_MHz": 7.77, "highest_NQR_line_MHz": 3.89}, "Ni2": {"Vzz_1e21_V_per_m2": -2.96, "asymmetry": 0.4, "isotope": "61Ni", "quadrupole_coupling_size_MHz": 11.6, "highest_NQR_line_MHz": 5.95}, "Ni3": {"Vzz_1e21_V_per_m2": -3.9, "asymmetry": 0.0, "isotope": "61Ni", "quadrupole_coupling_size_MHz": 15.3, "highest_NQR_line_MHz": 7.63}, "Ni4": {"Vzz_1e21_V_per_m2": 0.24, "asymmetry": 0.78, "isotope": "61Ni", "quadrupole_coupling_size_MHz": 0.937, "highest_NQR_line_MHz": 0.514}, "Cu": {"Vzz_1e21_V_per_m2": 0.27, "asymmetry": 0.0, "Vzz_axis": "along c", "isotope": "63Cu", "quadrupole_coupling_size_MHz": 1.44, "highest_NQR_line_MHz": 0.719}}}, "structure": {"cell": {"a": 3.659, "c": 10.744}, "sites": [["Hf", "2g", 0, 0, 0.3247], ["Ni", "1c", 0.5, 0.5, 0], ["Ni", "2e", 0, 0.5, 0.5], ["Ni", "2h", 0.5, 0.5, 0.329], ["Ni", "4i", 0, 0.5, 0.1538], ["Cu", "1a", 0, 0, 0]], "relaxed_in": "r²SCAN", "starting_structure": "a calculated one from the Alexandria database"}, "ground_state": {"method": "r²SCAN", "program": "our DFT code", "energy_above_hull_meV_per_atom": 58, "magnetic_order": "ferromagnetic"}, "notes_on_the_results": {"notes": ["In 10²¹ V/m², Vzz comes out as +0.48 (asymmetry 0.00) at Hf. That isn't given as a value, since it changes much with the k-points.", "At Cu, a coarser mesh of k-points changes the gradient by 10%.", "By Löwdin's projections, Cu's d orbitals hold 9.76 electrons, and dxy + dx²−y² − (dxz + dyz)/2 − dz² is +0.01, with z along the axis of Vzz. These counts move charge from anions to cations, so they compare only between sites with like neighbours, and to about 0.03 electron. A positive imbalance makes Vzz more positive, but uneven p orbitals, which aren't counted, often outweigh it.", "At Ni1, Ni2, Ni3 and Ni4, a coarser mesh of k-points may change the gradient by up to a quarter, or by 0.04 × 10²¹ V/m² where it is small."]}, "run_times": {"this_property": ["Our DFT code, r²SCAN single point with electric field gradients, 2 runs (12 atoms, spin-polarised): 58 s (588 k-points) and 84 s (1,296 k-points) on 16 vCPUs (Intel Xeon).", "Our DFT code, r²SCAN single point (12 atoms, 784 k-points, spin-polarised): 43 s on 16 vCPUs (Intel Xeon).", "Together these used 49 vCPU-minutes."]}}